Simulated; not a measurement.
{"subject": "Diffusion of one Co adatom at an A step (with a square microfacet) of Re(0001)", "series": ["Adatoms at an A step (with a square microfacet) of Re(0001), in which the adatom changes", "Co adatoms at an A step (with a square microfacet) of metals' close-packed faces, in which the substrate's metal changes"], "substrate": "The cell has Re₁₀₈ and one adatom, in 8.25 × 19.58 Å at 90°, and is 24.9 Å high. It was cut from the hcp crystal (a = 2.752 Å in r²SCAN+rVV10, and r²SCAN+rVV10's c/a of 1.618), with close-packed rows along x, and its lowest 54 atoms are held. The slab is the vicinal (1 0 -1 8) face, whose straight steps have no kinks and lie only four or five rows apart. The clean slab was relaxed in each semilocal method, also from one random shake, which found nothing lower by over 0.02 eV. No other reconstruction was tried, whatever the real face does.", "method": {"r²SCAN+rVV10": "Plane-wave PAW in the DFT code, with a cutoff of 510 eV (the middle of a smooth one), 4 × 2 k-points shifted off Γ, Gaussian smearing of 0.15 eV extrapolated to zero, and a dipole correction. Spin is collinear, with a free moment. Each site and saddle is converged to 0.03 eV/Å on DFT's own forces, and each saddle's DFT curvature along its path is negative or nearly zero, unless a doubt says otherwise. Forces had an SCF tolerance of 1e-6 eV an atom, which is looser than the default. Each energy had the default, and the program's search for lower electronic states.", "PBEsol": "Converged in the same way at its own lattice constant (-0.0%), with a cutoff of 420 eV. Its points began at r²SCAN+rVV10's, and it had no search of its own for other sites or paths.", "RPBE": "Converged in the same way at its own lattice constant (+1.2%), with a cutoff of 420 eV. Its points began at r²SCAN+rVV10's, and it had no search of its own for other sites or paths.", "search": "The learned potential PET-OMat-S v1.0.0, corrected to this case's 54 r²SCAN+rVV10 points, proposed the structures. From 18 unlike places it found 7 sites and traced 4 paths between sites, and 2 exchanges with one surface atom, of which DFT followed the lowest if it came within about 0.6 eV of the hops. Every energy here is DFT's, but which sites a saddle joins, and the stability of each point in other directions, rest on that corrected potential.", "left_out": "The energies have no zero-point or thermal part, and no spin–orbit coupling. The cell is neutral, and the surface has no defects but those named."}, "known_errors": ["Against 5 measured barriers along steps, r²SCAN+rVV10's median error is 35% (0.27 eV), and against 10 measured Ehrlich–Schwoebel barriers it is 0.15 eV (120% of their mean size), with 0.68 eV the worst. PBEsol's are 39% and 136%, and RPBE's 30% and 98%. Always guessing the median measured value would err by 18% and 0.05 eV (44%), so both miss our marks. It was noticed afterwards that one measured descent probably counts from a trap at the step's brink. Counted so, r²SCAN+rVV10's median error falls to 0.10 eV (85%), which still misses. Real steps have kinks, at which descent can be easier. On flat faces, mostly of metals, r²SCAN+rVV10's barriers have a median error of 26% against 87 measurements, which misses our mark of 20%.", "Against 26 measured adsorption energies of metal atoms, nearly all on metals, r²SCAN+rVV10's median error is 26% (0.53 eV; always guessing the measured median gives 15%), and it binds too strongly in 21. That misses our mark of 10%.", "A harder search from other starts, begun on another potential, was made for 7 random cases of this sort (1 slower one had not ended, and may do worse). It changed none of 27 barriers by over 0.03 eV, and 1 more had a value in only one of the searches. Rearranged structures are only met by chance, and it met one over 0.1 eV below the usual search's lowest in none of those cases.", "In 4 random cases at steps, one more layer with a finer k-mesh and more vacuum changed barriers by a mean of 0.02 eV (4% of their mean size) and at most 0.05 eV, and adsorption energies by a mean of 0.01 eV (1% or less of their mean size) and at most 0.01 eV. It changed one case's Ehrlich–Schwoebel barriers by more, from +0.09 to -0.06 eV by a hop, and from -0.07 to -0.16 by exchange. Wider terraces weren't tried. "], "meanings": "An adsorption energy is from the clean slab and the free atom, and is negative where the atom binds. The terrace's hop runs along the step, between the first and second rows behind the edge's own. A barrier for descending counts from the lowest site at the brink, or from the terrace's if the brink has none. An Ehrlich–Schwoebel barrier is the descent's saddle less that of the terrace's hop. In an exchange the adatom takes the place of an atom of the edge, and pushes it out to the step's foot. Exchange on the terrace and along the foot isn't covered, though on some (100) faces it is the terrace's easier move.", "energies_eV": {"barrier for hopping on the terrace": {"r²SCAN+rVV10": 0.26, "PBEsol": 0.409, "RPBE": 0.32}, "barrier for hopping along the step's foot": {"r²SCAN+rVV10": 0.785, "PBEsol": 1.049, "RPBE": 0.905}, "barrier for descending by a hop": {"r²SCAN+rVV10": 0.484, "PBEsol": 0.867, "RPBE": 0.632}, "Ehrlich–Schwoebel barrier, by a hop": {"r²SCAN+rVV10": 0.41, "PBEsol": 0.459, "RPBE": 0.333}, "barrier for descending by exchange": {"r²SCAN+rVV10": 0.553, "PBEsol": 0.767, "RPBE": 0.781}, "Ehrlich–Schwoebel barrier, by exchange": {"r²SCAN+rVV10": 0.479, "PBEsol": 0.359, "RPBE": 0.482}, "energy at the step's foot, from the terrace": {"r²SCAN+rVV10": -0.901}, "adsorption energy at the step's foot": {"r²SCAN+rVV10": -5.113, "PBEsol": -6.068, "RPBE": -4.642}}, "agreement_between_methods": ["The barrier for hopping along the step's foot spans 0.264 eV among these 3 methods, or 29% of their mean size.", "The adsorption energy at the step's foot spans 1.426 eV among these 3 methods, or 27% of their mean size.", "Of descent by a hop and descent by exchange, descent by a hop is lower in r²SCAN+rVV10 and RPBE, while descent by exchange is lower in PBEsol.", "They agree on the sign of each energy that more than one of them gives."], "rates_per_second": {"about": "At 25, 100, 250 and 400 °C, for crossing one copy of that saddle from the site that its barrier counts from, by transition-state theory with no tunnelling or recrossing. Every method takes r²SCAN+rVV10's prefactors, which treat the adatom alone, on a held slab, as a quantum harmonic oscillator. The prefactors haven't been checked against measurements, and an error of 0.1 eV in a barrier changes a rate 49-fold at 25 °C and 5.6-fold at 400 °C.", "hopping on the terrace": {"prefactor": "3.1e12, 3.1e12, 3.1e12, 3.1e12 (from vibrations of 3.5, 3.8 and 6.3 THz at the site, and 4.4 and 6.1 THz across the saddle)", "r²SCAN+rVV10": "1.3e8, 9.6e8, 9.7e9, 3.5e10", "PBEsol": "3.8e5, 9.3e6, 3.6e8, 2.7e9", "RPBE": "1.2e7, 1.5e8, 2.6e9, 1.2e10", "fastest_over_slowest": "3.3e2, 1.0e2, 27, 13"}, "hopping along the step's foot": {"prefactor": "5.6e12, 5.6e12, 5.5e12, 5.5e12 (from vibrations of 4.1, 4.3 and 5.9 THz at the site, and 2.9 and 6.3 THz across the saddle)", "r²SCAN+rVV10": "3.0e-1, 1.4e2, 1.5e5, 7.3e6", "PBEsol": "1.0e-5, 3.8e-2, 4.3e2, 7.7e4", "RPBE": "2.8e-3, 3.3e0, 1.1e4, 9.3e5", "fastest_over_slowest": "2.9e4, 3.7e3, 3.5e2, 95"}, "descending by a hop": {"prefactor": "4.4e12, 4.3e12, 4.3e12, 4.3e12 (from vibrations of 3.4, 4.4 and 6.1 THz at the site, and 3.6 and 6.0 THz across the saddle)", "r²SCAN+rVV10": "2.9e4, 1.3e6, 9.3e7, 1.0e9", "PBEsol": "9.6e-3, 8.4e0, 1.9e4, 1.4e6", "RPBE": "9.0e1, 1.3e4, 3.5e6, 7.9e7", "fastest_over_slowest": "3.0e6, 1.5e5, 4.9e3, 7.4e2"}, "descending by exchange": {"prefactor": "3.1e12, 3.1e12, 3.1e12, 3.1e12 (assumed to be that for hopping on the terrace, so these rates may be tenfold off or more)", "r²SCAN+rVV10": "1.4e3, 1.1e5, 1.5e7, 2.2e8", "PBEsol": "3.4e-1, 1.4e2, 1.3e5, 5.6e6", "RPBE": "2.0e-1, 8.8e1, 9.3e4, 4.4e6", "fastest_over_slowest": "7.1e3, 1.2e3, 1.6e2, 51"}}, "sites_and_saddles_in_r²SCAN+rVV10": {"terrace site": {"nearest_neighbours_A": "1 Re at 2.43, 2 Re at 2.44", "distance_beyond_the_edge's_row_A": -3.14, "height_over_the_edge's_row_A": 1.94, "most_displaced_atom_of_the_slab": "Re, by 0.08 Å", "adatom's_Bader_charge_e": 0.03, "adatom's_Hirshfeld_moment_muB": 2.04, "cell's_moment_muB": 2.15, "change_in_the_work_function_eV": -0.25, "atoms_around_the_adatom_A": "Co 0.00 0.00 0.00; Re 0.00 -1.19 -2.11; Re -1.41 1.21 -1.58; Re 1.41 1.22 -1.58; Re 2.75 -1.12 -2.14; Re -2.75 -1.12 -2.14; Re 0.00 3.50 -1.18; Re 0.00 0.87 -3.78"}, "saddle on the terrace": {"energy_over_the_terrace_site_eV": 0.26, "nearest_neighbours_A": "1 Re at 2.37, 1 Re at 2.39", "distance_beyond_the_edge's_row_A": -3.54, "height_over_the_edge's_row_A": 1.98, "most_displaced_atom_of_the_slab": "Re, by 0.11 Å", "adatom's_Bader_charge_e": 0.07, "adatom's_Hirshfeld_moment_muB": 2.19, "cell's_moment_muB": 2.37, "change_in_the_work_function_eV": -0.27, "adatom's_rough_share_of_the_motion_along_the_path": 0.94, "atoms_around_the_adatom_A": "Co 0.00 0.00 0.00; Re 0.63 1.68 -1.55; Re -0.83 -0.79 -2.10; Re 1.94 -0.72 -2.03; Re -2.13 1.57 -1.56; Re -0.78 1.28 -3.76; Re 3.37 1.59 -1.61; Re 0.59 -3.05 -2.67; Re -0.77 3.93 -1.14; Re -3.56 -0.72 -2.11"}, "site at the brink": {"energy_over_the_terrace_site_eV": 0.186, "nearest_neighbours_A": "2 Re at 2.37, 1 Re at 2.45", "distance_beyond_the_edge's_row_A": -0.61, "height_over_the_edge's_row_A": 1.81, "most_displaced_atom_of_the_slab": "Re, by 0.12 Å", "adatom's_Bader_charge_e": -0.09, "adatom's_Hirshfeld_moment_muB": 1.81, "cell's_moment_muB": 1.87, "change_in_the_work_function_eV": -0.11, "atoms_around_the_adatom_A": "Co 0.00 0.00 0.00; Re 1.47 0.99 -1.57; Re -1.48 0.99 -1.57; Re 0.00 -1.35 -2.05; Re 2.75 -1.29 -2.09; Re -2.75 -1.29 -2.09; Re 0.00 0.70 -3.73"}, "saddle of the descent by a hop": {"energy_over_the_terrace_site_eV": 0.67, "nearest_neighbours_A": "2 Re at 2.40", "distance_beyond_the_edge's_row_A": 0.84, "height_over_the_edge's_row_A": 1.84, "most_displaced_atom_of_the_slab": "Re, by 0.10 Å", "adatom's_Bader_charge_e": 0.03, "adatom's_Hirshfeld_moment_muB": 2.06, "cell's_moment_muB": 1.95, "change_in_the_work_function_eV": -0.18, "adatom's_rough_share_of_the_motion_along_the_path": 0.99, "atoms_around_the_adatom_A": "Co 0.00 0.00 0.00; Re 1.38 -0.46 -1.90; Re -1.38 -0.46 -1.90; Re 0.00 -2.72 -2.43; Re -1.39 1.64 -3.52; Re 1.39 1.64 -3.52; Re 0.00 -0.69 -4.12"}, "saddle of the descent by exchange": {"energy_over_the_terrace_site_eV": 0.739, "nearest_neighbours_A": "1 Re at 2.39, 1 Re at 2.45, 1 Re at 2.52, 1 Re at 2.57", "distance_beyond_the_edge's_row_A": -0.59, "height_over_the_edge's_row_A": 1.0, "most_displaced_atom_of_the_slab": "Re, by 1.55 Å, with its neighbours 1 Co at 2.39, 1 Re at 2.43, 1 Re at 2.44, 1 Re at 2.57, 1 Re at 2.61 Å", "adatom's_Bader_charge_e": -0.07, "adatom's_Hirshfeld_moment_muB": 1.82, "cell's_moment_muB": 1.83, "change_in_the_work_function_eV": 0.06, "adatom's_rough_share_of_the_motion_along_the_path": 0.46, "atoms_around_the_adatom_A": "Co 0.00 0.00 0.00; Re -1.20 1.92 -0.78; Re 1.28 -1.64 -1.29; Re -1.57 -1.51 -1.26; Re 2.32 0.74 -0.81; Re 1.21 0.47 -2.98; Re -1.52 0.50 -2.90; Re -3.31 0.70 -0.78; Re 0.05 2.96 -2.58; Re -0.17 -1.81 -3.51"}, "site at the step's foot": {"energy_over_the_terrace_site_eV": -0.901, "nearest_neighbours_A": "2 Re at 2.47, 2 Re at 2.58, 1 Re at 2.74", "distance_beyond_the_edge's_row_A": 2.19, "height_over_the_edge's_row_A": -0.03, "most_displaced_atom_of_the_slab": "Re, by 0.06 Å", "adatom's_Bader_charge_e": 0.03, "adatom's_Hirshfeld_moment_muB": 1.88, "cell's_moment_muB": 1.46, "change_in_the_work_function_eV": -0.03, "atoms_around_the_adatom_A": "Co 0.00 0.00 0.00; Re -1.43 -0.08 -2.00; Re 1.43 -0.08 -2.01; Re -1.37 -2.14 -0.43; Re 1.37 -2.14 -0.43; Re 0.00 2.24 -1.59; Re 0.00 -2.43 -2.62; Re -2.75 2.24 -1.65; Re 2.75 2.24 -1.65; Re 0.00 1.14 -4.01"}, "saddle along the step's foot": {"energy_over_the_terrace_site_eV": -0.116, "nearest_neighbours_A": "1 Re at 2.40, 1 Re at 2.71, 1 Re at 2.72, 1 Re at 2.74", "distance_beyond_the_edge's_row_A": 2.8, "height_over_the_edge's_row_A": -0.05, "most_displaced_atom_of_the_slab": "Re, by 0.15 Å", "adatom's_Bader_charge_e": 0.15, "adatom's_Hirshfeld_moment_muB": 2.13, "cell's_moment_muB": 2.45, "change_in_the_work_function_eV": -0.13, "adatom's_rough_share_of_the_motion_along_the_path": 0.93, "atoms_around_the_adatom_A": "Co 0.00 0.00 0.00; Re 0.03 -0.68 -2.30; Re 0.03 -2.64 -0.60; Re -1.35 1.63 -1.71; Re 1.40 1.62 -1.71; Re -2.72 -0.67 -2.13; Re 2.78 -0.67 -2.13; Re -2.72 -2.74 -0.57; Re 2.78 -2.74 -0.58; Re 0.03 3.92 -1.22"}}, "clean_surface": {"work_function_eV": {"r²SCAN+rVV10": 4.76, "PBEsol": 4.76, "RPBE": 4.5}}, "free_atom": {"moment_muB": {"r²SCAN+rVV10": 3.0, "PBEsol": 3.0, "RPBE": 3.0}}, "notes_on_the_results": {"doubts": ["The methods give the adatom unlike spins at its lowest site, with 1.9 μB in r²SCAN+rVV10, 0.8 μB in PBEsol and 1.3 μB in RPBE."]}, "run_times": ["r²SCAN+rVV10 relaxation of a bulk metal in the DFT code (2 atoms): 15 s on 8 vCPUs (AMD EPYC).", "r²SCAN+rVV10 relaxation of a clean slab (108 atoms): 1,430 s on 16 vCPUs (Intel Xeon).", "search for sites and paths on the learned potential PET-OMat-S v1.0.0 (109 atoms): 290 s on 8 vCPUs (AMD EPYC).", "r²SCAN+rVV10 single points that steer the search in the DFT code, 8 runs (109 atoms): 397 to 2,708 s each on 16 vCPUs (AMD EPYC, Intel Xeon).", "search for sites and paths on the learned potential PET-OMat-S v1.0.0, corrected to the DFT points so far, 4 runs (109 atoms): 174 to 467 s each on 8 vCPUs (AMD EPYC).", "r²SCAN+rVV10 points that settle a minimum, and its search for lower states, in the DFT code, 4 runs (109 atoms): 1,226 to 3,245 s each on 16 vCPUs (AMD EPYC, Intel Xeon).", "convergence of a site or saddle in the DFT code, with no result as it ran out of memory, 4 runs: 1,331 to 3,950 s each on 16 vCPUs (AMD EPYC, Intel Xeon).", "r²SCAN+rVV10 points that settle a saddle, and its search for lower states, in the DFT code, 4 runs (109 atoms): 2,120 to 6,361 s each on 32 vCPUs (AMD EPYC, Intel Xeon).", "r²SCAN+rVV10 single point of a clean slab, with the search for lower states, in the DFT code (108 atoms): 1,599 s on 16 vCPUs (AMD EPYC).", "r²SCAN+rVV10 states of a free atom in the DFT code (1 atoms): 152 s on 8 vCPUs (AMD EPYC).", "r²SCAN+rVV10 single points for the adatom's vibrations in the DFT code, 6 runs (109 atoms): 2,375 to 9,000 s each on 16 vCPUs (AMD EPYC 9755, Intel Xeon 6975P-C, Intel Xeon Platinum 8259CL).", "PBEsol relaxation of a bulk metal in the DFT code (2 atoms): 9 s on 8 vCPUs (AMD EPYC).", "PBEsol relaxation of a clean slab, 2 runs (108 atoms): 100 to 880 s each on 16 vCPUs (Intel Xeon 6975P-C).", "PBEsol single point of a clean slab, with the search for lower states, in the DFT code (108 atoms): 758 s on 16 vCPUs (Intel Xeon).", "PBEsol states of a free atom in the DFT code (1 atoms): 26 s on 8 vCPUs (AMD EPYC).", "PBEsol points that settle a minimum, and its search for lower states, in the DFT code, 3 runs (109 atoms): 631 to 3,009 s each on 16 vCPUs (AMD EPYC, Intel Xeon).", "PBEsol points that settle a saddle, and its search for lower states, in the DFT code, 4 runs (109 atoms): 1,129 to 10,904 s each on 16 vCPUs (AMD EPYC, Intel Xeon).", "RPBE relaxation of a bulk metal in the DFT code (2 atoms): 8 s on 8 vCPUs (AMD EPYC).", "RPBE relaxation of a clean slab, 2 runs (108 atoms): 94 to 1,008 s each on 16 vCPUs (Intel Xeon, Intel Xeon 6975P-C).", "RPBE single point of a clean slab, with the search for lower states, in the DFT code (108 atoms): 627 s on 16 vCPUs (Intel Xeon).", "RPBE states of a free atom in the DFT code (1 atoms): 30 s on 8 vCPUs (AMD EPYC).", "RPBE points that settle a minimum, and its search for lower states, in the DFT code, 3 runs (109 atoms): 802 to 1,245 s each on 16 vCPUs (AMD EPYC, Intel Xeon).", "RPBE points that settle a saddle, and its search for lower states, in the DFT code, 4 runs (109 atoms): 852 to 1,798 s each on 16 vCPUs (AMD EPYC, Intel Xeon)."]}